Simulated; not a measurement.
{"formula": "HfCrFeAl", "space_group": "F-43m", "property": "magnetic ground state among collinear orders", "method": {"name": "r²SCAN", "program": "dft", "known_error": "On insulators without a U in our tests, it told rightly whether a magnet has a net moment or is an antiferromagnet in 124 of 135, missed measured ordered moments by 0.4 μB on average, and gave an order to 9 of 22 that really have none."}, "notes": ["The moments are spins alone, and a site's is that within a sphere whose radius is about 0.4 of its atom's shortest bond.", "The values with spin–orbit coupling rest on a further run, with no atom moved and the spins started along c. All the others leave it out.", "r²SCAN puts the magnetic metals Cr, Fe and Co too low in energy beside many of their compounds, so one that has been made can seem unstable, most of all where that element is among its competing phases.", "In an intermetallic compound, boride, carbide or silicide of a transition metal, the gap in r²SCAN can be too wide as well as too narrow."], "caution": "Some of these results are doubtful; see the notes after them.", "structure": {"cell": {"a": 6.174}, "sites": [["Hf", "4a", 0, 0, 0], ["Cr", "4c", 0.25, 0.25, 0.25], ["Fe", "4d", 0.75, 0.75, 0.75], ["Al", "4b", 0.5, 0.5, 0.5]], "relaxed_in": "r²SCAN", "starting_structure": "a calculated one from the Open Quantum Materials Database"}, "values": {"magnetic_order": "ferrimagnetic", "kind_of_order_is_decided_in_this_method": true, "net_moment_μB_per_formula_unit": 3.0, "magnetisation_T": 0.59, "site_moments_μB": {"Cr": 3.16, "Fe": -0.43}, "with_spin_orbit": {"sizes_of_spin_moments_μB": {"Cr": 3.16, "Fe": 0.43}, "net_spin_moment_μB_per_formula_unit": 2.99}, "without_it_on_the_same_k_points": {"sizes_of_spin_moments_μB": {"Cr": 3.16, "Fe": 0.43}, "net_spin_moment_μB_per_formula_unit": 3.0}, "list_of_orders": [{"order": "parallel spins on Cr with Fe opposed", "energy_meV_per_magnetic_atom": 0}, {"order": "spins opposed in 1/3 of the Cr–Cr pairs at 4.37 Å and 1/3 at 6.17 Å", "energy_meV_per_magnetic_atom": 177}, {"order": "spins opposed in half of the Cr–Cr pairs at 4.37 Å and none at 6.17 Å", "energy_meV_per_magnetic_atom": 223}, {"order": "spins opposed in half of the Cr–Cr pairs at 4.37 Å and all at 6.17 Å", "energy_meV_per_magnetic_atom": 244}]}, "ground_state": {"method": "r²SCAN", "program": "dft", "energy_above_hull_meV_per_atom": 84}, "notes_on_the_results": {"notes": ["By their coarse meshes of k-points, the list's energies can be several meV off.", "This is the lowest state found from nine collinear starts. The list's distances and energies, per Cr, are from rougher runs with fewer k-points, on the structure relaxed from parallel spins. With the two compared states relaxed and with the full k-points, the best other state of short period whose large spins aren't parallel lies 220 meV per Cr higher. An order that turns over less often, as with two layers up and two down, lies closer to parallel spins, at +177 meV per Cr in the rougher runs, but isn't counted as the best other state. The list leaves out further states, from +295 up."]}}